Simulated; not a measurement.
{"formula": "CuAl6Si2", "space_group": "P-62m", "property": "Bader charges", "method": {"name": "r²SCAN, with Bader's analysis of the density", "program": "our DFT code", "known_error": "In our tests on over 100 crystals, our DFT code's and VASP's mean charges of an element differed by 0.01 e in the median, and by about 0.3 e at most, in perchlorates, where our DFT code's match a calculation with all the electrons."}, "notes": ["Sites are numbered by element in the order of the structure's list, and are given only where an element's atoms differ by 0.05 e or more.", "A Bader charge is not an oxidation state: in a salt it's usually smaller, and in an alloy it also counts how the atoms share the space.", "Our own script averages the atoms' charges, and gives any maximum of the density on a bond between two like atoms of a non-metal or metalloid to those atoms.", "Electrons between the atoms, as in an electride, count as an atom's unless the density has a maximum there."], "values": {"mean_charges_e": {"Cu": -3.37, "Al": 1.42, "Si": -2.57}, "charges_of_unlike_sites_e": {"Al1": 1.21, "Al2": 1.62}, "mean_basin_volumes_Å3": {"Cu": 26.8, "Al": 9.5, "Si": 28.1}}, "structure": {"cell": {"a": 6.544, "c": 3.767}, "sites": [["Cu", "1a", 0, 0, 0], ["Al", "3f", 0.3915, 0, 0], ["Al", "3g", 0.7514, 0, 0.5], ["Si", "2d", "1/3", "2/3", 0.5]], "relaxed_in": "r²SCAN", "starting_structure": "a calculated one from the Alexandria database"}, "ground_state": {"method": "r²SCAN", "program": "our DFT code", "energy_above_hull_meV_per_atom": 124, "magnetic_order": "none"}, "run_times": {"this_property": ["Our DFT code, r²SCAN single point with Bader charges (9 atoms, 832 k-points): 32 s on 4 vCPUs (Intel Xeon)."]}}